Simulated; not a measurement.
{"formula": "Sb4Se3S3", "space_group": "Pmc2_1", "property": "point defect", "of": {"defect": "F on S's site", "site": ["S", "2b", 0.5, 0.4454, 0.2651]}, "method": {"name": "HSE06 supercell at one k-point, with the atoms held where r²SCAN+rVV10 left them after a search in PBEsol, and corrected for its size", "program": "VASP 6.6.1, with our DFT code for the band gap and the permittivities, and pydefect 0.10.1 for the correction", "known_error": "Twenty donors' levels were 0.13 eV from measured ones on average, but the eight deeper than 0.1 eV were 0.3 off and the worst 1.2."}, "notes": ["Charges from +1 to −1 were calculated, in a supercell of 60 atoms whose images lie 11.4 Å apart. There, at one mean-value k-point, away from Γ, VASP relaxed 13 defect structures with PBEsol, and then, with r²SCAN+rVV10, the best at each charge that the defect held. A relaxation stops, often at its first step in the second functional, once it is predicted to gain under 4 meV more in the first or 8 meV in the second, and that gain is counted. One that runs out of steps may have up to 50 meV left. The size correction (after Kumagai and Oba) uses a static permittivity of 12 to 130 by axis. Of three sites it is on the one that is lowest at a charge of +1, by 0.07 and 0.08 eV in PBEsol. Its other charges were started only there, and on another site its levels may differ.", "Only the nearest neighbours are listed, so longer bonds may be left out.", "The remaining notes are on the crystal's structure and ground state.", "Without spin–orbit coupling, a narrow gap in r²SCAN+rVV10 of a compound of Sb, Te, Hg or Tl can be too wide as well as too narrow."], "structure": {"cell": {"a": 3.913, "b": 11.407, "c": 11.611}, "sites": [["Sb", "2a", 0, 0.0885, 0], ["Sb", "2a", 0, 0.2937, 0.3222], ["Sb", "2b", 0.5, 0.2098, 0.6225], ["Sb", "2b", 0.5, 0.4212, 0.9395], ["Se", "2a", 0, 0.049, 0.6869], ["Se", "2a", 0, 0.3815, 0.5285], ["Se", "2b", 0.5, 0.1233, 0.4152], ["S", "2a", 0, 0.3099, 0.8472], ["S", "2b", 0.5, 0.1968, 0.0932], ["S", "2b", 0.5, 0.4454, 0.2651]], "relaxed_in": "r²SCAN+rVV10", "starting_structure": "a calculated one from the Materials Project"}, "values": {"host_band_gap_eV": 1.49, "stable_charges": [1, -1], "transition_levels": [{"charges": "+1/-1", "above_valence_band_eV": 1.32, "below_conduction_band_eV": 0.17}]}, "ground_state": {"method": "r²SCAN+rVV10", "program": "our DFT code", "energy_above_hull_meV_per_atom": 7, "magnetic_order": "none"}, "notes_on_the_results": {"notes": ["VASP then ran HSE06 on two of the defect's structures and on the perfect cell, with the atoms held. Those are the states that were stable in r²SCAN or might become so, and the hybrid hasn't tested any other charge. The valence-band top is the perfect cell's highest level, moved by r²SCAN's step from its k-point to the true top, and the gap of 1.5 eV is HSE06's by our DFT code. These values leave out spin–orbit coupling, which narrows the ground state's gap by 0.05 eV.", "As the Fermi level rises through the gap, the defect's charge goes from +1 to −1. (+1/−1) lies 1.32 eV above the valence-band top and 0.17 eV below the conduction-band bottom. It takes more than one electron at once (negative U), and there the charge 0 lies 0.17 eV higher by a hydrogen-like estimate.", "Counting from the valence-band top, the study from r²SCAN+rVV10's energies, in the same gap, has (+1/−1) at 1.25 eV.", "At a charge of +1, it has 2 Sb at 2.05 to 2.81 Å, where S had 3 Sb at 2.53 to 2.69 Å (of which 1 Sb is now 2.93 Å away), and lies 0.6 Å off the site. At a charge of −1, it has 3 Sb at 2.12 to 2.85 Å, where S had 3 Sb at 2.53 to 2.69 Å, and lies 0.6 Å off the site, and 2 Sb atoms have moved 0.8 to 0.9 Å off their sites."]}, "run_times": {"this_property": ["Our DFT code, r²SCAN single point, 2 runs (20 atoms): 11 s (20 k-points) and 1.7 min (90 k-points) on 4 vCPUs.", "Our DFT code, r²SCAN single point with band energies, 3 runs (20 atoms): from 8 s (48 k-points, bands at 4 k-points) to 37 s (20 k-points, bands at 60 k-points) on 16 vCPUs, summing to 73 s.", "Our DFT code, r²SCAN single point with band energies (20 atoms, 20 k-points, bands at 13 k-points): 23 s on 4 vCPUs (AMD EPYC 9R45).", "Our DFT code, HSE06 single point with band energies (20 atoms, 32 k-points, bands at 2 k-points): 2.9 min on 32 vCPUs (AMD EPYC).", "Our DFT code, r²SCAN DFPT Γ-point phonons, permittivity and Born charges with their ground state (20 atoms, 40 k-points, 160-point k-mesh for the density and further k-points of its own for the field's response): 13 s on one H100 GPU.", "Our DFT code, r²SCAN DFPT Γ-point phonons with their ground state (20 atoms, 162 k-points): 4.8 min on 16 vCPUs (AMD EPYC).", "pydefect, finite-size charge corrections, 14 runs: 2 to 3 s each on 4 vCPUs, summing to 35 s.", "Its runs, timed or not, include those on the perfect crystal, and the semilocal search for the defect's structures."]}}